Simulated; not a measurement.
{"formula": "Ba3TeS2", "space_group": "P-3m1", "property": "relaxed structure and formation energy", "method": {"name": "r²SCAN+rVV10", "program": "dft", "known_error": "On compounds with a large volume per atom in our tests, it missed measured formation enthalpies by 0.06 eV per atom and volumes by 1.7% on average. Its competing phases and elements may have used any of our builds. Put on one zero, their energies agreed within 0.13 meV per atom in nine of ten, but about one magnetic run in fifty ended in another state."}, "notes": ["A learned potential took the relaxation's first steps, and DFT finished it. No distortion of lower symmetry was looked for, except any that an order of spins or orbitals brings, so the crystal may be unstable against one.", "The values with spin–orbit coupling rest on a further run, with no atom moved. All the others leave it out.", "The hull is built from a list of measured and predicted phases of these elements, in the same method. Most of those were relaxed by a learned potential and then loosely by DFT, which in a few left the potential's cell as it was.", "A label such as Ba1 counts that element's sites, in the structure's order.", "The formation energy is relative to bcc Ba, trigonal Te and orthorhombic S₈.", "Our list of phases has no other structure of this formula, so none was compared.", "The gap in r²SCAN+rVV10 is typically 20 to 30% too narrow, by our tests.", "With spin–orbit coupling a gap in r²SCAN+rVV10 is usually too narrow, so it needn't be nearer the real one than the gap without."], "structure": {"cell": {"a": 4.654, "c": 11.467}, "sites": [["Ba", "1a", 0, 0, 0], ["Ba", "2d", "1/3", "2/3", 0.3124], ["Te", "1b", 0, 0, 0.5], ["S", "2d", "1/3", "2/3", 0.8436]], "relaxed_in": "r²SCAN+rVV10", "before_relaxation": {"source": "a calculated one from the Open Quantum Materials Database", "space_group": "P-3m1", "cell": {"a": 4.695, "c": 11.593}, "sites": [["Ba", "1a", 0, 0, 0], ["Ba", "2d", "1/3", "2/3", 0.3122], ["Te", "1b", 0, 0, 0.5], ["S", "2d", "1/3", "2/3", 0.8438]]}}, "values": {"formation_energy_eV_per_atom": -2.31, "energy_above_hull_meV_per_atom": 27, "cohesive_energy_eV_per_atom": 4.87, "band_gap_eV": 1.82, "gap_is_direct": false, "least_direct_gap_eV": 2.14, "density_g_per_cm3": 4.66, "volume_Å3_per_atom": 35.84, "magnetic_order": "none", "formation_energy_with_spin_orbit_eV_per_atom": -2.308, "band_gap_with_spin_orbit_eV": 1.59, "least_direct_gap_with_spin_orbit_eV": 2.03, "dimensions_of_bonding": 3, "is_polar": false, "nearest_neighbours_Å": {"Ba–S": 3.23, "Ba–Te": 3.44}, "neighbours": {"Ba1": "6 S at 3.23 Å [BaS₆ octahedron]", "Ba2": "3 S at 3.23 Å and 3 Te at 3.44 Å [BaS₃Te₃ octahedron, angles 85 to 92°]", "Te": "6 Ba at 3.44 Å", "S": "6 Ba at 3.23 Å"}, "lowest_mixture_of_other_formulas": [{"formula": "BaS", "space_group": "Fm-3m", "share_of_atoms": 0.667, "formation_energy_eV_per_atom": -2.448, "structure_is_from": "the Materials Project"}, {"formula": "BaTe", "space_group": "Fm-3m", "share_of_atoms": 0.333, "formation_energy_eV_per_atom": -2.114, "structure_is_from": "the Materials Project"}], "energy_above_that_mixture_meV_per_atom": 27}, "notes_on_the_results": {"notes": ["Through its 6 S, Ba1 shares edges with 12 Ba, and corners with 6 Ba (Ba–S–Ba 180°). Through its 3 Te and 3 S, Ba2 shares edges with 12 Ba, and corners with 6 Ba (Ba–S/Te–Ba 180°).", "The relaxed crystal is itself among the listed phases, one from OQMD.", "No moments survive from a start with parallel spins.", "The band gap is indirect, from Γ to M. The least direct gap lies at M."]}, "run_times": {"relaxation_and_ground_state": ["The learned potential PET-MAD, first guess at the structure, which DFT may not use (6 atoms): 15 s on 4 vCPUs (AMD EPYC).", "r²SCAN+rVV10 single point, 2 runs (6 atoms): 5 s (36 k-points) and 8 s (50 k-points, spin-polarised) on 4 vCPUs (AMD EPYC).", "r²SCAN+rVV10 relaxation (6 atoms, 50 k-points, 5 steps): 13 s on 4 vCPUs (AMD EPYC).", "r²SCAN+rVV10 relaxation (6 atoms, 243 k-points, 3 steps): 6 s on 16 vCPUs (AMD EPYC).", "r²SCAN+rVV10 single point with band energies, 2 runs (6 atoms, 50 k-points): 6 s (bands at 20 k-points) and 9 s (bands at 52 k-points) on 4 vCPUs (AMD EPYC).", "r²SCAN+rVV10+SOC single point with band energies (6 atoms, 36 k-points, bands at 9 k-points): 11 s on 4 vCPUs (AMD EPYC).", "r²SCAN+rVV10+SOC single point with band energies (6 atoms, 36 k-points, with a search for the band edges over many further k-points): 7 s on 16 vCPUs (AMD EPYC).", "Together these used 7.9 vCPU-minutes."]}}